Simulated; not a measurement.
{"formula": "C15H30O4", "space_group": "P1", "property": "electric field gradients and quadrupole couplings", "method": {"name": "r²SCAN+rVV10", "program": "dft", "known_error": "In our tests on 74 crystals, 83 quadrupole couplings of various elements lay typically 10% from the measured ones, and within 25% four times in five, though small ones can be far off."}, "notes": ["The gradients are for atoms at rest. Vzz is the tensor's principal value of largest size. A coupling is the size of eQVzz/h, for the isotope's tabulated quadrupole moment Q (Stone, IAEA, INDC(NDS)-0833, 2021). A site's number counts its element's sites in the structure's order.", "Our tests had no ²H. Where water or a CH₃, NH₃ or NH₄ group turns, a measured coupling is an average, and can be far smaller.", "The remaining notes are on the crystal's structure and ground state.", "In a crystal of molecules, the gap in r²SCAN+rVV10 was typically 35 to 45% narrower than by G₀W₀ in our tests."], "caution": "Some of these results are doubtful; see the notes after them.", "values": {"sites": {"C1": {"Vzz_1e21_V_per_m2": 3.92, "asymmetry": 0.04}, "C2": {"Vzz_1e21_V_per_m2": 3.5, "asymmetry": 0.15}, "C3": {"Vzz_1e21_V_per_m2": 0.53, "asymmetry": 0.32}, "C4": {"Vzz_1e21_V_per_m2": -0.56, "asymmetry": 0.51}, "C5": {"Vzz_1e21_V_per_m2": 0.46, "asymmetry": 0.69}, "C6": {"Vzz_1e21_V_per_m2": -0.4, "asymmetry": 0.21}, "C7": {"Vzz_1e21_V_per_m2": 0.47, "asymmetry": 0.78}, "C8": {"Vzz_1e21_V_per_m2": -0.38, "asymmetry": 0.6}, "C9": {"Vzz_1e21_V_per_m2": 3.81, "asymmetry": 0.06}, "C10": {"Vzz_1e21_V_per_m2": 0.74, "asymmetry": 0.8}, "C11": {"Vzz_1e21_V_per_m2": 0.48, "asymmetry": 0.41}, "C12": {"Vzz_1e21_V_per_m2": -0.54, "asymmetry": 0.29}, "C13": {"Vzz_1e21_V_per_m2": -0.53, "asymmetry": 0.55}, "C14": {"Vzz_1e21_V_per_m2": 0.42, "asymmetry": 0.52}, "C15": {"Vzz_1e21_V_per_m2": 3.89, "asymmetry": 0.1}, "H1": {"Vzz_1e21_V_per_m2": 2.79, "asymmetry": 0.03, "isotope": "2H", "quadrupole_coupling_size_MHz": 0.193, "highest_NQR_line_MHz": 0.146}, "H2": {"Vzz_1e21_V_per_m2": 2.75, "asymmetry": 0.03, "isotope": "2H", "quadrupole_coupling_size_MHz": 0.19, "highest_NQR_line_MHz": 0.144}, "H3": {"Vzz_1e21_V_per_m2": 2.83, "asymmetry": 0.02, "isotope": "2H", "quadrupole_coupling_size_MHz": 0.196, "highest_NQR_line_MHz": 0.148}, "H4": {"Vzz_1e21_V_per_m2": 2.84, "asymmetry": 0.03, "isotope": "2H", "quadrupole_coupling_size_MHz": 0.196, "highest_NQR_line_MHz": 0.148}, "H5": {"Vzz_1e21_V_per_m2": 2.81, "asymmetry": 0.02, "isotope": "2H", "quadrupole_coupling_size_MHz": 0.194, "highest_NQR_line_MHz": 0.147}, "H6": {"Vzz_1e21_V_per_m2": 2.84, "asymmetry": 0.03, "isotope": "2H", "quadrupole_coupling_size_MHz": 0.196, "highest_NQR_line_MHz": 0.149}, "H7": {"Vzz_1e21_V_per_m2": 2.74, "asymmetry": 0.03, "isotope": "2H", "quadrupole_coupling_size_MHz": 0.19, "highest_NQR_line_MHz": 0.143}, "H8": {"Vzz_1e21_V_per_m2": 2.81, "asymmetry": 0.02, "isotope": "2H", "quadrupole_coupling_size_MHz": 0.194, "highest_NQR_line_MHz": 0.147}, "H9": {"Vzz_1e21_V_per_m2": 2.74, "asymmetry": 0.02, "isotope": "2H", "quadrupole_coupling_size_MHz": 0.189, "highest_NQR_line_MHz": 0.143}, "H10": {"Vzz_1e21_V_per_m2": 2.85, "asymmetry": 0.03, "isotope": "2H", "quadrupole_coupling_size_MHz": 0.197, "highest_NQR_line_MHz": 0.149}, "H11": {"Vzz_1e21_V_per_m2": 2.8, "asymmetry": 0.03, "isotope": "2H", "quadrupole_coupling_size_MHz": 0.193, "highest_NQR_line_MHz": 0.146}, "H12": {"Vzz_1e21_V_per_m2": 2.75, "asymmetry": 0.01, "isotope": "2H", "quadrupole_coupling_size_MHz": 0.19, "highest_NQR_line_MHz": 0.143}, "H13": {"Vzz_1e21_V_per_m2": 2.78, "asymmetry": 0.01, "isotope": "2H", "quadrupole_coupling_size_MHz": 0.192, "highest_NQR_line_MHz": 0.145}, "H14": {"Vzz_1e21_V_per_m2": 3.52, "asymmetry": 0.16, "isotope": "2H", "quadrupole_coupling_size_MHz": 0.243, "highest_NQR_line_MHz": 0.192}, "H15": {"Vzz_1e21_V_per_m2": 2.76, "asymmetry": 0.02, "isotope": "2H", "quadrupole_coupling_size_MHz": 0.191, "highest_NQR_line_MHz": 0.144}, "H16": {"Vzz_1e21_V_per_m2": 2.8, "asymmetry": 0.02, "isotope": "2H", "quadrupole_coupling_size_MHz": 0.194, "highest_NQR_line_MHz": 0.146}, "H17": {"Vzz_1e21_V_per_m2": 2.76, "asymmetry": 0.01, "isotope": "2H", "quadrupole_coupling_size_MHz": 0.19, "highest_NQR_line_MHz": 0.143}, "H18": {"Vzz_1e21_V_per_m2": 2.81, "asymmetry": 0.04, "isotope": "2H", "quadrupole_coupling_size_MHz": 0.194, "highest_NQR_line_MHz": 0.147}, "H19": {"Vzz_1e21_V_per_m2": 2.81, "asymmetry": 0.02, "isotope": "2H", "quadrupole_coupling_size_MHz": 0.194, "highest_NQR_line_MHz": 0.147}, "H20": {"Vzz_1e21_V_per_m2": 2.81, "asymmetry": 0.03, "isotope": "2H", "quadrupole_coupling_size_MHz": 0.194, "highest_NQR_line_MHz": 0.147}, "H21": {"Vzz_1e21_V_per_m2": 3.5, "asymmetry": 0.11, "isotope": "2H", "quadrupole_coupling_size_MHz": 0.242, "highest_NQR_line_MHz": 0.188}, "H22": {"Vzz_1e21_V_per_m2": 2.82, "asymmetry": 0.03, "isotope": "2H", "quadrupole_coupling_size_MHz": 0.195, "highest_NQR_line_MHz": 0.148}, "H23": {"Vzz_1e21_V_per_m2": 2.79, "asymmetry": 0.02, "isotope": "2H", "quadrupole_coupling_size_MHz": 0.193, "highest_NQR_line_MHz": 0.146}, "H24": {"Vzz_1e21_V_per_m2": 3.79, "asymmetry": 0.12, "isotope": "2H", "quadrupole_coupling_size_MHz": 0.262, "highest_NQR_line_MHz": 0.204}, "H25": {"Vzz_1e21_V_per_m2": 2.68, "asymmetry": 0.01, "isotope": "2H", "quadrupole_coupling_size_MHz": 0.185, "highest_NQR_line_MHz": 0.139}, "H26": {"Vzz_1e21_V_per_m2": 2.81, "asymmetry": 0.03, "isotope": "2H", "quadrupole_coupling_size_MHz": 0.194, "highest_NQR_line_MHz": 0.147}, "H27": {"Vzz_1e21_V_per_m2": 2.82, "asymmetry": 0.03, "isotope": "2H", "quadrupole_coupling_size_MHz": 0.195, "highest_NQR_line_MHz": 0.147}, "H28": {"Vzz_1e21_V_per_m2": 2.56, "asymmetry": 0.06, "isotope": "2H", "quadrupole_coupling_size_MHz": 0.177, "highest_NQR_line_MHz": 0.135}, "H29": {"Vzz_1e21_V_per_m2": 2.7, "asymmetry": 0.02, "isotope": "2H", "quadrupole_coupling_size_MHz": 0.187, "highest_NQR_line_MHz": 0.141}, "H30": {"Vzz_1e21_V_per_m2": 3.16, "asymmetry": 0.16, "isotope": "2H", "quadrupole_coupling_size_MHz": 0.218, "highest_NQR_line_MHz": 0.172}, "O1": {"Vzz_1e21_V_per_m2": -15.9, "asymmetry": 0.95, "Vzz_axis": "at 88° to the line to its nearest atom, an H", "isotope": "17O", "quadrupole_coupling_size_MHz": 9.86, "highest_NQR_line_MHz": 2.63}, "O2": {"Vzz_1e21_V_per_m2": -16.7, "asymmetry": 0.84, "Vzz_axis": "at 90° to the line to its nearest atom, an H", "isotope": "17O", "quadrupole_coupling_size_MHz": 10.3, "highest_NQR_line_MHz": 2.8}, "O3": {"Vzz_1e21_V_per_m2": -13.9, "asymmetry": 0.84, "Vzz_axis": "at 87° to the line to its nearest atom, an H", "isotope": "17O", "quadrupole_coupling_size_MHz": 8.6, "highest_NQR_line_MHz": 2.34}, "O4": {"Vzz_1e21_V_per_m2": 18.4, "asymmetry": 0.97, "Vzz_axis": "at 28° to its shortest bond (to C)", "isotope": "17O", "quadrupole_coupling_size_MHz": 11.4, "highest_NQR_line_MHz": 3.02}}}, "structure": {"cell": {"a": 6.833, "b": 7.325, "c": 7.676, "alpha": 91.21, "beta": 109.72, "gamma": 99.46}, "sites": [["C", "1a", 0, 0, 0], ["C", "1a", 0.002, 0.3511, 0.1892], ["C", "1a", 0.0481, 0.1133, 0.4305], ["C", "1a", 0.1143, 0.1878, 0.9681], ["C", "1a", 0.1605, 0.884, 0.1069], ["C", "1a", 0.1905, 0.3291, 0.1352], ["C", "1a", 0.4189, 0.491, 0.7491], ["C", "1a", 0.4754, 0.8442, 0.7339], ["C", "1a", 0.5356, 0.6604, 0.6921], ["C", "1a", 0.6565, 0.9902, 0.7214], ["C", "1a", 0.6909, 0.1816, 0.2569], ["C", "1a", 0.7743, 0.6935, 0.8018], ["C", "1a", 0.8571, 0.9039, 0.8071], ["C", "1a", 0.8938, 0.5719, 0.7286], ["C", "1a", 0.9054, 0.1668, 0.2457], ["H", "1a", -0.0082, -0.0313, 0.4474], ["H", "1a", 0.0069, 0.2456, 0.8517], ["H", "1a", 0.0529, 0.577, 0.8277], ["H", "1a", 0.0423, 0.2001, 0.545], ["H", "1a", 0.0839, 0.7547, 0.1419], ["H", "1a", 0.2131, 0.128, 0.4409], ["H", "1a", 0.245, 0.1618, 0.9248], ["H", "1a", 0.2544, 0.8506, 0.0243], ["H", "1a", 0.2599, 0.4632, 0.1013], ["H", "1a", 0.2692, 0.9594, 0.2364], ["H", "1a", 0.2499, 0.4708, 0.6717], ["H", "1a", 0.3137, 0.2876, 0.2525], ["H", "1a", 0.3191, 0.8585, 0.639], ["H", "1a", 0.3496, 0.5988, 0.4323], ["H", "1a", 0.446, 0.5073, 0.8977], ["H", "1a", 0.4753, 0.3662, 0.7204], ["H", "1a", 0.4737, 0.8503, 0.8759], ["H", "1a", 0.5875, 0.2158, 0.1235], ["H", "1a", 0.6329, 1.0127, 0.5761], ["H", "1a", 0.6174, 0.0495, 0.2905], ["H", "1a", 0.6486, 0.6771, 0.3352], ["H", "1a", 0.6672, 0.1233, 0.7936], ["H", "1a", 0.7062, 0.2892, 0.3636], ["H", "1a", 0.7493, 0.7925, 0.2039], ["H", "1a", 0.7854, 0.6589, 0.9424], ["H", "1a", 0.8126, 0.4271, 0.7013], ["H", "1a", 0.9087, 0.6179, 0.5987], ["H", "1a", 0.8795, 0.3891, 0.0674], ["H", "1a", 0.9561, 0.9237, 0.7204], ["H", "1a", 0.9421, 0.5601, 0.3157], ["O", "1a", 0.0611, 0.4937, 0.336], ["O", "1a", 0.5021, 0.6363, 0.496], ["O", "1a", 0.7227, 0.6699, 0.2468], ["O", "1a", 0.8562, 0.0206, 0.0989]], "relaxed_in": "r²SCAN+rVV10", "starting_structure": "a measured one from the Crystallography Open Database"}, "ground_state": {"method": "r²SCAN+rVV10", "program": "dft", "energy_above_hull_meV_per_atom": 86, "magnetic_order": "none"}, "notes_on_the_results": {"notes": ["By Löwdin's projections, O1's p orbital along the axis of Vzz holds 1.91 electrons, and the two across it 1.50 each on average; O2's p orbital along the axis of Vzz holds 1.93 electrons, and the two across it 1.50 each on average; O4's p orbital along the axis of Vzz holds 1.25 electrons, and the two across it 1.76 each on average. These counts move charge from anions to cations, so they compare only between sites with like neighbours, and to about 0.03 electron. In our tests such counts followed large changes of a gradient, but not always those of about 10%.", "Where the asymmetry is near 1, Vzz's sign and axis say little.", "The remaining notes are on the crystal's structure and ground state.", "Its volume ends 8% smaller than in the measured structure from which it began. The calculation leaves out thermal and zero-point expansion."]}, "run_times": {"this_property": ["r²SCAN+rVV10 single point with electric field gradients (49 atoms, 120 k-points): 14 s on 16 vCPUs (AMD EPYC).", "r²SCAN+rVV10 single point (49 atoms, 120 k-points): 41 s on 16 vCPUs (AMD EPYC).", "Together these used 15 vCPU-minutes."]}}